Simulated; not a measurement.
{"formula": "AlAsO4", "space_group": "I-4", "property": "surface energy and band edges", "of": {"face": "(1 0 0)", "termination": "O, with O at 0.58 Å and AlAs at 1.23 Å beneath it as cut"}, "method": {"name": "r²SCAN on a slab, with HSE06 for the band edges that are marked so", "program": "dft", "known_error": "In our tests on ten faces, ionisation energies were on average 0.4 eV off in HSE06 and 0.8 in r²SCAN, and up to 1.1 and 1.7 too low (MgO), and seven faces' affinities 0.3 and 0.4 eV off on average, and up to 0.9 and 1.2; the surface energy is untested."}, "notes": ["The cut parts groups that share a corner in the crystal, and leaves the bridging O on only one of them. Such a face may bond again in a way that wasn't found, and lie much lower.", "The band edges are the crystal's own, and leave out the face's states in the gap.", "The cut parts a slightly buckled plane of atoms, and a face that ends in the whole plane can have very different values.", "The cut breaks 5.2 Al–O (1.75 Å) bonds per nm², for the two new faces together.", "The slab is bare and stoichiometric. A learned potential (PET-OMat) chose its cut and starting positions, from which r²SCAN relaxed it, with its middle held. A reconstruction may have been missed.", "The remaining notes are on the crystal's structure and ground state.", "A real form can lie above another if it is made at high pressure or temperature. DFT can also misrank two forms, as r²SCAN puts rutile above anatase, and hcp Co above bcc.", "The gap in r²SCAN is typically 20 to 30% too narrow, by our tests."], "caution": "Some of these results are doubtful; see the notes after them.", "values": {"surface_energy_J_per_m2": 1.01, "ionisation_energy_eV": 10.48, "electron_affinity_eV": 5.12, "ionisation_energy_hse06_eV": 11.42, "electron_affinity_hse06_eV": 4.81, "gap_at_face_eV": 3.64, "filled_surface_states_above_valence_top_eV": 1.72, "tensile_surface_stress_averaged_over_directions_N_per_m": 1.9, "outer_atoms_move_out_from_slab_middle_A": {"O": -0.13}}, "structure": {"cell": {"a": 5.088, "c": 7.556}, "sites": [["Al", "2a", 0, 0, 0], ["As", "2c", 0, 0.5, 0.25], ["O", "8g", 0.1268, 0.2587, 0.126]], "relaxed_in": "r²SCAN", "starting_structure": "a calculated one from the Materials Project", "slab": {"atoms": 42, "thickness_A": 17.8, "surface_cell": {"a": 5.09, "b": 7.56, "gamma": 90.0}}}, "ground_state": {"method": "r²SCAN", "program": "dft", "energy_above_hull_meV_per_atom": 13, "magnetic_order": "none"}, "notes_on_the_results": {"notes": ["Relaxing moves Al atoms by up to 1.5 Å, so the values are of a face that has rearranged, and may no longer end as it was cut.", "The remaining notes are on the crystal's structure and ground state.", "The crystal lies 13 meV per atom above another structure of this formula, a measured one (COD 9008401) in space group P3_221."]}, "run_times": {"this_property": ["The learned potential PET-OMat, first guess at the structure, which DFT may not use (6 atoms): 9 s on 4 vCPUs (AMD EPYC).", "The learned potential PET-OMat, screening and relaxations of candidate slabs, 4 runs (at most 128 atoms): from 81 s (1 face) to 6.6 min (12 faces) on 16 vCPUs, summing to 12 min.", "r²SCAN relaxation in a fixed cell, 4 runs (12 k-points, cell with vacuum): from 14 s (30 atoms, 5 steps) to 30 s (42 atoms, 6 steps) on 16 vCPUs (AMD EPYC), summing to 96 s.", "r²SCAN single point, 7 runs: from 7 s (6 atoms, 120 k-points) to 27 s (30 atoms, 12 k-points, cell with vacuum) on 4 vCPUs (AMD EPYC), summing to 96 s.", "r²SCAN single point, 13 runs: from 12 s (30 atoms, 12 k-points, cell with vacuum) to 6.0 min (72 atoms, 77 k-points, cell with vacuum) on 16 vCPUs (AMD EPYC), summing to 16 min.", "r²SCAN single point with band energies, 2 runs (42 atoms, 12 k-points, cell with vacuum): 45 s (bands at 22 k-points) and 45 s (bands at 29 k-points) on 16 vCPUs (AMD EPYC).", "r²SCAN single point with band energies (6 atoms, 4×4×4 k-mesh, bands at 1 k-point): 5 s on 4 vCPUs (AMD EPYC).", "HSE06 single point (6 atoms, 4×4×4 k-mesh): 7 s on 16 vCPUs (AMD EPYC).", "HSE06 single point, 2 runs (30 atoms, 6 k-points, cell with vacuum): 37 to 39 s each on 16 vCPUs (AMD EPYC).", "Together these used 8.6 vCPU-hours.", "These runs were for 5 cuts of its faces together."]}}